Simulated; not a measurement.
{"what": "The passage of one In atom through monolayer 1T-HfS₂ with no defect.", "series": ["Metals through monolayer 1T-HfS₂ with no defect (the metal changes)", "In through openings in monolayer 1T-HfS₂ (the opening changes)", "In through sheets with no defect (the sheet changes)"], "method": "Plane-wave PAW DFT in our DFT code, with a smooth cutoff about 360 eV, Gaussian smearing of 0.01 eV, a dipole correction and a search for lower electronic states at each minimum and top. Structures, and every value that names no other method, are from r²SCAN+rVV10 on Γ alone, at its own lattice constant. The values of HSE06+rVV10, rev-vdW-DF2, RPBE are single points at those structures, and not their own minima or saddles. HSE06's rVV10 has our DFT code's own fitted damping. RPBE has no dispersion. Each value under energies includes the change that r²SCAN+rVV10 gave on a Γ-centred 3×3 k-mesh. The periodic cell is neutral, with one guest, and the sheet free-standing, with no substrate, metal film or field. Energies are static, with no zero-point or thermal terms, and with collinear spin and no spin–orbit coupling.", "search": "The learned potential PET-MAD-S 1.6 proposed the structures: it dropped the atom on up to ten spots of each face (or of one, where they're alike) and put it at 16 random places in the sheet, all within 2.4 Å of the cell's middle, and relaxed 12 ways through, of which 2 had their minima relaxed in DFT. The minima and tops given here were then relaxed in r²SCAN+rVV10, with every atom free and the cell fixed, the tops by a climbing elastic band. The atom was also dropped on any of the usual sites that those lacked in r²SCAN+rVV10 itself. The path is the lowest over all those hops, which may be joined through copies by symmetry. Hops that looked far lower than the highest weren't climbed. No path was tried on which the atom stays behind in place of one of the sheet's, so a lower route may exist. The landings and the path were chosen on the coarser k-mesh. In choosing the deepest minimum, one more within 0.15 eV of the lowest was also compared on the finer one.", "lab_check": "The barriers are unchecked, as we found no measured one for a metal's passage through a known opening. Against related measurements, mostly on supported sheets or bulk crystals, r²SCAN+rVV10 missed two of our marks. Taking a top under the free atom's energy plus 0.3 eV as passable, it gave 4 of 5 reported outcomes (3 of them inferred with DFT's help), but not the only one that was blocked, Au at bilayer silica. For K on graphene it gave a binding 46% (0.46 eV) stronger, and a height just over 7% lower, than those on graphite, against marks of 25% and 7%. It met our marks on 6 bond lengths in graphene's holes (1.2% off on average; 4 are EXAFS fits of N-doped carbon powders) and on adatoms' sites and magnetism (5 of 6 right, but not Co's site).", "known_errors": "The search can miss a lower path or minimum. A second one, with other random starts and twice the effort, moved 5 of 58 random cases' barriers by over 0.1 eV: one down by 0.4 eV (53%), and four up by 8 to 14%. Another learned potential led DFT to a barrier over 0.1 eV lower in 2 of 27 (by 4 to 5%), and to such a deeper minimum in 1 of 28 (by 7% of its binding). Cells about twice as large moved 10 barriers by 0.05 eV on average (1.5% of their mean, but 45% of the smallest), and their binding energies by up to 7%, though the cases that depend most on the k-mesh weren't among them. In 4 cases VASP, on the same structures, differed by up to 0.02 eV in the barrier (at most 8%) and up to 0.13 eV in the binding energy (29% of that one).", "definitions": "A minimum counts if the guest has pulled none of the sheet's atoms from its place, or else only where no other was found. A landing is the lowest such one that an atom dropped from that side relaxed into, which can lie within the sheet, or at which the proposed paths stopped at over 1.9 Å from the middle on that side, if the way from there has the same top. A barrier is the path's top over that landing, so it leaves out the energy to get away again afterwards. The binding energy is the free atom's and the empty sheet's, less that of the deepest minimum that counts, which needn't lie on the path. A height is over the sheet's middle plane, as that lies about the atom. The solid metal is tetragonal In.", "doubts": ["Some of these results are doubtful; see the notes after them."], "empty_sheet": {"cell": "Hf16S32", "unstrained_lattice_constant_A": 3.633, "faces_are_alike": true, "widest_straight_channel_radius_to_the_nuclei_A": 1.21, "cell_moment_muB": {"r²SCAN+rVV10": 0.0, "HSE06+rVV10": 0.0, "rev-vdW-DF2": 0.0, "RPBE": 0.0}, "highest_filled_and_lowest_empty_level_from_the_upper_vacuum_eV": {"r²SCAN+rVV10": [-6.69, -5.09], "HSE06+rVV10": [-7.04, -4.94]}}, "free_atom_moment_muB": {"r²SCAN+rVV10": 1.0, "HSE06+rVV10": 1.0, "rev-vdW-DF2": 1.0, "RPBE": 1.0}, "energies": {"barrier_from_above_eV": {"r²SCAN+rVV10": 5.75, "HSE06+rVV10": 5.76, "rev-vdW-DF2": 5.45, "RPBE": 5.42}, "binding_energy_eV": {"r²SCAN+rVV10": 2.23, "HSE06+rVV10": 2.21, "rev-vdW-DF2": 2.28, "RPBE": 1.76}, "top_over_the_free_atom_eV": {"r²SCAN+rVV10": 3.52, "HSE06+rVV10": 3.55, "rev-vdW-DF2": 3.17, "RPBE": 3.65}, "deepest_minimum_over_the_solid_metal_eV": {"r²SCAN+rVV10": 0.41}, "top_over_the_solid_metal_eV": {"r²SCAN+rVV10": 6.16}}, "agreement": {"barrier_from_above": "The 4 functionals span 0.34 eV (6% of r²SCAN+rVV10's value), and agree on the sign.", "binding_energy": "The 4 functionals span 0.52 eV (23% of r²SCAN+rVV10's value), and agree on the sign.", "top_over_the_free_atom": "The 4 functionals span 0.48 eV (14% of r²SCAN+rVV10's value), and agree on the sign."}, "rates": {"about": "log₁₀ of the passages a second of an atom at the upper landing, by Arrhenius's law with an assumed, and not calculated, attempt frequency of 10¹³ per second. It leaves out getting away on the far side, and the atom's leaving by easier ways.", "at_100_C": {"r²SCAN+rVV10": -64.7, "HSE06+rVV10": -64.8, "rev-vdW-DF2": -60.6, "RPBE": -60.2, "spread_in_decades": 4.6}, "at_400_C": {"r²SCAN+rVV10": -30.0, "HSE06+rVV10": -30.1, "rev-vdW-DF2": -27.8, "RPBE": -27.6, "spread_in_decades": 2.5}}, "landing_from_above": {"height_A": 3.48, "nearest_neighbours_A": {"S": [2.87, 2.88, 2.9]}, "guest_hirshfeld_moment_muB": 0.0, "guest_bader_charge_e": 0.75, "largest_move_of_a_sheet_atom_A": 0.1, "cell_moment_muB": {"r²SCAN+rVV10": 1.0, "HSE06+rVV10": 1.0, "rev-vdW-DF2": 1.0, "RPBE": 1.0}, "about_the_moments": "On the finer k-mesh r²SCAN+rVV10 gives the cell 0.49 μB, so these moments, and the splitting of any levels, come partly from the coarser one.", "highest_filled_and_lowest_empty_level_from_the_upper_vacuum_eV": {"r²SCAN+rVV10": [-4.69, -4.62], "HSE06+rVV10": [-4.68, -4.44]}}, "top_of_the_path": {"height_A": -0.57, "nearest_neighbours_A": {"S": [2.54], "Hf": [2.69, 2.83, 3.11]}, "guest_hirshfeld_moment_muB": 0.21, "guest_bader_charge_e": 0.43, "sheet_bonds_opened": ["Hf–S from 2.54 to 4.69 Å", "Hf–S from 2.54 to 4.97 Å", "Hf–S from 2.54 to 4.49 Å"], "largest_move_of_a_sheet_atom_A": 1.59, "cell_moment_muB": {"r²SCAN+rVV10": 1.0, "HSE06+rVV10": 1.0, "rev-vdW-DF2": 1.0, "RPBE": 1.0}, "highest_filled_and_lowest_empty_level_from_the_upper_vacuum_eV": {"r²SCAN+rVV10": [-5.5, -4.95], "HSE06+rVV10": [-5.67, -4.81]}, "energy_of_bending_the_sheet_alone_eV": 4.35}, "path": {"about": "From above to below, in r²SCAN+rVV10, without the finer mesh. Energies count from the landing from above, and the images' include the smearing's entropy.", "steps": [{"minimum_eV": 0.0, "height_A": 3.48, "nearest_neighbours_A": {"S": [2.87, 2.88, 2.9]}}, {"hop": "climbed", "top_eV": 5.3, "images_height_A": [3.48, 3.32, 2.14, 2.23, 3.59, 1.89, -0.57, -3.55, -3.48], "images_eV": [0.0, 0.96, 3.47, 3.04, 0.07, 3.35, 5.3, 0.37, 0.0], "images_cell_moment_muB": [1.0, 1.0, 1.0, 1.0, 1.0, 1.0, 1.0, 1.0, 1.0], "its_dips_relaxed": [{"minimum_eV": 0.01, "height_A": 3.6, "nearest_neighbours_A": {"S": [2.89, 2.91, 2.92], "Hf": [3.7]}}]}, {"minimum_eV": 0.0, "height_A": -3.48, "nearest_neighbours_A": {"S": [2.87, 2.88, 2.9]}}]}, "structures": {"about": "Cartesian positions in Å, from r²SCAN+rVV10, of the guest and of 24 of the sheet's atoms about its way.", "cell": [[14.533, 0.0, 0.0], [-7.267, 12.586, 0.0], [0.0, 0.0, 17.0]], "empty": ["Hf -0.91 1.57 0.00", "S 0.91 0.52 1.44", "S -0.91 -0.52 -1.44", "S -0.91 3.67 1.44", "S -2.72 2.62 -1.44", "Hf 2.73 -4.72 0.00", "Hf 0.91 -1.57 0.00", "S 2.73 -2.62 1.44", "S 0.91 -3.67 -1.44", "Hf 2.72 1.57 0.00", "S 4.54 0.53 1.44", "S 2.73 -0.52 -1.44", "Hf 0.91 4.72 0.00", "S 2.72 3.67 1.44", "S 0.91 2.62 -1.44", "Hf 4.54 -1.57 0.00", "S 4.54 2.62 -1.44", "Hf -4.54 1.57 0.00", "S -2.73 0.53 1.44", "S -4.54 -0.52 -1.44", "Hf -0.91 -4.72 0.00", "Hf -2.72 -1.57 0.00", "S -0.91 -2.62 1.44", "S -2.72 -3.67 -1.44"], "landing_from_above": ["In -0.93 -0.53 3.43", "Hf -0.90 1.60 -0.09", "S 0.88 0.51 1.42", "S -0.90 -0.52 -1.48", "S -0.91 3.64 1.42", "S -2.75 2.63 -1.45", "Hf 2.73 -4.72 0.01", "Hf 0.93 -1.59 -0.09", "S 2.70 -2.61 1.42", "S 0.91 -3.70 -1.45", "Hf 2.75 1.59 -0.01", "S 4.52 0.52 1.47", "S 2.74 -0.51 -1.46", "Hf 0.91 4.73 0.01", "S 2.71 3.66 1.46", "S 0.94 2.63 -1.47", "Hf 4.55 -1.57 0.01", "S 4.56 2.63 -1.41", "Hf -4.58 1.59 -0.01", "S -2.70 0.51 1.43", "S -4.56 -0.50 -1.46", "Hf -0.91 -4.76 -0.01", "Hf -2.75 -1.58 -0.10", "S -0.91 -2.59 1.42", "S -2.71 -3.70 -1.47"], "top_of_the_path": ["In 0.48 0.27 -0.43", "Hf -1.01 2.01 1.23", "S 0.89 0.98 2.38", "S -1.01 -0.99 -2.38", "S -1.05 4.25 2.17", "S -2.42 2.61 -0.86", "Hf 2.75 -4.84 -0.24", "Hf 1.04 -2.14 -1.49", "S 2.49 -2.52 0.63", "S 0.92 -4.46 -2.06", "Hf 2.68 1.94 0.98", "S 4.46 0.22 1.29", "S 2.92 -0.97 -2.43", "Hf 0.88 4.99 0.63", "S 2.87 4.07 2.07", "S 0.87 2.77 -0.57", "Hf 4.46 -1.63 -0.63", "S 4.21 2.62 -1.00", "Hf -4.49 1.54 0.13", "S -2.72 0.24 1.45", "S -4.55 -0.34 -1.57", "Hf -0.90 -4.80 -0.25", "Hf -2.60 -1.63 -0.54", "S -0.64 -2.52 0.69", "S -2.81 -3.85 -1.69"]}, "notes_on_the_results": {"doubts": ["The finer k-mesh moved r²SCAN+rVV10's barrier from 5.31 to 5.75 eV, so it probably depends on the cell's size too. On that mesh the guest leaves a band partly filled, which at this coverage costs an energy that a lone atom wouldn't pay."]}, "run_times": ["relaxation with r²SCAN+rVV10 in our DFT code (3 atoms): 8 s on 8 vCPUs (AMD EPYC).", "starting structures, relaxed by the learned potential PET-MAD-S 1.6 (48 atoms): 26 s on 4 vCPUs (AMD EPYC).", "r²SCAN+rVV10 relaxations in our DFT code, with searches for lower electronic states, 7 runs (48 to 49 atoms): 41 to 702 s each on 16 vCPUs (AMD EPYC, Intel Xeon).", "a search for resting places and paths, by the learned potential PET-MAD-S 1.6 (49 atoms): 478 s on 8 vCPUs (Intel Xeon).", "r²SCAN+rVV10 climbing elastic band in our DFT code, with a search for lower electronic states at its top, 2 runs (49 atoms): 1,341 to 1,465 s each on 16 vCPUs (Intel Xeon).", "single points in our DFT code, with searches for lower electronic states, by r²SCAN+rVV10, rev-vdW-DF2, RPBE, 5 runs (1 to 49 atoms): 186 to 948 s each on 16 vCPUs (AMD EPYC, AMD EPYC 9755, Intel Xeon).", "HSE06+rVV10 single point in our DFT code, started from r²SCAN+rVV10's, with searches for lower electronic states, 2 runs (49 atoms): 21 to 22 s each on one H100.", "single points in our DFT code, with searches for lower electronic states, by r²SCAN+rVV10 (48 atoms): 75 s on 16 vCPUs (Intel Xeon).", "HSE06+rVV10 single point in our DFT code, started from r²SCAN+rVV10's, with searches for lower electronic states, 2 runs (1 to 48 atoms): 22 to 35 s each on one H200.", "r²SCAN+rVV10 relaxation of the solid metal in our DFT code (1 atoms): 25 s on 8 vCPUs (AMD EPYC)."]}